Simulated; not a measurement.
{"step": "Rh(acac)(CO)2* + O* → Rh(CH3C(O)CHC(CH2)O)(CO)2* + OH*", "abbreviations": {"acac": "acetylacetonate, C5H7O2"}, "face": "Rh(111)", "about": "Part of a network of reactions for the thermal atomic layer deposition of Rh on itself. The slab was cut from the crystal at rev-vdW-DF2's lattice (a = 3.811 Å), and is 6.6 Å thick, with its lowest 50% of atoms held. In rev-vdW-DF2's tests of this slab with Cl, CO and an adatom, a finer k-mesh than the energies' moved an energy of adsorption by up to 0.01 eV (0.6%), a wider cell (where the site was the same) by 0.04 eV (2.1%), and more held layers by 0.06 eV (3.0%), where the percentages are of those energies' mean size. The clean slab has no moment in rev-vdW-DF2, but r²SCAN+rVV10 has a magnetic state that is 3 meV an atom lower, which isn't used.", "method": "Plane-wave PAW DFT in our DFT code. rev-vdW-DF2 made the structures and vibrations, from starts that learned potentials proposed, and r²SCAN+rVV10, optB88-vdW and RPBE are single points on those structures. optB88-vdW is close kin to rev-vdW-DF2, so their agreement shows little, and RPBE has no dispersion, so it binds large fragments too weakly. A star marks what is adsorbed. Each fragment is alone in its cell on a clean face, where a film that grows is crowded and rough. Energies are electronic, with no zero-point energy unless they say so. The slab is Rh100, with its lowest 50 atoms held, in a cell of 1.57 nm² by 25 Å, with a dipole correction. Its k-mesh is 2×2 shifted for structures and 3×3 for energies, which are extrapolated from a Gaussian smearing of 0.2 eV. Each energy had a search for lower electronic states. rev-vdW-DF2's also tested for a magnet, and the other methods have spin only where it found one. Wavenumbers are with the slab held still, so by the reduced mass the stretch of a bond to one of its atoms is too low, by up to about half where that atom is much the lighter. Reactants and products are each at their lowest found, and apart, from runs that aren't among those timed here. For a metal complex that any cycle doses, a whole silane, H2, O2, O3 and N2O, that is only among the forms in which it lands from the gas. Atoms count as bonded within 1.22 times the sum of their covalent radii plus 0.1 Å, and hollows of different stacking aren't told apart.", "search": "The learned potential PET-MAD began 18 scans and 40 guesses with the bonds half made, and refined the lowest, which it also tried at 24 other places. Another learned potential climbed from 32 copies of the lowest tops. DFT tried 3 of the lowest paths, and a lower one may exist. Moves between sites and conformers are taken to be faster than the step. One calculator jumped between all these structures, which is the likely cause of any warning on its trajectory's energy.", "known_errors": ["Against 15 barriers of small molecules on Ru, Rh, Ir and NiAl, derived from measurements (three are those of functionals that match molecular beams, one of them RPBE), the mean absolute error was 0.41 eV (46% of the mean size) in rev-vdW-DF2, 0.50 (55%) in r²SCAN+rVV10, 0.35 (39%) in optB88-vdW and 0.16 (18%) in RPBE. On average rev-vdW-DF2 put the 7 from the gas 0.56 eV (77%) too low, the 5 splittings on the surface 0.29 eV (31%) too low and the 3 recombinations 0.28 eV (22%) too high. In rev-vdW-DF2, 29 differences between them of over 0.2 eV (0.87 on average) were 58% off, and 86% had the right sign. So rev-vdW-DF2 missed our pass mark (0.2 eV and 25%, with differences under 50% off and 85% right in sign). RPBE met it. Trends between faces are barely tested. No measured case had a halogen, a precursor or a large ligand, or was on Mo or a silicide.", "In all 26 whole reactions that were checked against tabulated enthalpies (of metal halides, carbonyls and RuO₄), all four methods put the way from the gaseous precursor to the film too far uphill, by a mean 1.6 to 1.9 eV a molecule (47% to 57% of the mean size). Their spread doesn't show this error, and how it's shared among the steps is unknown.", "A random 162 steps were searched again on PET-MAD alone, about three times as hard and from another seed. In rev-vdW-DF2 its top was over 0.1 eV lower (about 14% of a typical barrier) in 24, and that much higher in 11. Only 10 of the lower ones were converged saddles that lead to the products, and those were at most 0.5 eV lower.", "As a test of the program alone, VASP made r²SCAN+rVV10 single points on the same structures for 1099 steps of smaller fragments without spin. Its barriers differed from our DFT code's by a mean 0.004 eV (0.6% of their mean size), and by at most 0.03."], "outcome": "The top is a saddle that was converged on DFT's forces, with a negative curvature along its mode. DFT relaxations from its two sides gave the structures before and after it. Those could stop at 0.05 eV/Å, so either may be a shelf and no true minimum.", "top_above_the_reactants_eV": {"rev-vdW-DF2": 0.93, "r²SCAN+rVV10": 0.97, "optB88-vdW": 0.93, "RPBE": 0.96, "range": "0.04 eV, 4% of their mean size (0.04 eV without RPBE)"}, "reaction_energy_eV": {"rev-vdW-DF2": -0.15, "r²SCAN+rVV10": -0.26, "optB88-vdW": -0.11, "RPBE": -0.01, "range": "0.25 eV, 189% of their mean size (0.15 eV without RPBE)", "signs": "too near zero to tell"}, "rates": {"about": "By transition-state theory, at kT/h over the highest in free energy of the top and the two sides, with no tunnelling, diffusion or count of equivalent paths. Where two fragments meet, a constant is per site, and is to be multiplied by both coverages. The adsorbate's atoms vibrate harmonically on a rigid slab, with imaginary modes and those under 50 cm⁻¹ raised to that, which understates the entropy of what is loosely bound.", "°C": [200, 300, 400], "forward": {"rev-vdW-DF2_zero_point_change_to_the_top_eV": -0.13, "rev-vdW-DF2_prefactor_over_the_top_at_300_°C_per_s": "3.2e+12", "log10_rate_constant_per_s": {"rev-vdW-DF2": [4.0, 5.5, 6.6], "r²SCAN+rVV10": [3.5, 5.1, 6.2], "optB88-vdW": [3.9, 5.5, 6.5], "RPBE": [3.6, 5.2, 6.3], "range": [0.5, 0.4, 0.4], "range_without_RPBE": [0.5, 0.4, 0.4]}}, "backward": {"rev-vdW-DF2_zero_point_change_to_the_top_eV": -0.11, "rev-vdW-DF2_prefactor_over_the_top_at_300_°C_per_s": "3.1e+12", "log10_rate_constant_per_s": {"rev-vdW-DF2": [2.2, 4.0, 5.3], "r²SCAN+rVV10": [0.6, 2.6, 4.1], "optB88-vdW": [2.6, 4.3, 5.5], "RPBE": [3.3, 4.9, 6.1], "range": [2.7, 2.3, 2.0], "range_without_RPBE": [2.0, 1.7, 1.4]}}}, "in_rev-vdW-DF2": {"apart": {"Rh(acac)(CO)2*": "Rh to 3 Rh; C to 1 Rh (×4); O to 1 Rh", "O*": "O to 3 Rh", "Rh(CH3C(O)CHC(CH2)O)(CO)2*": "Rh to 3 Rh; C to 1 Rh (×4); O to 1 Rh", "OH*": "O to 3 Rh"}, "along_the_path": {"before": {"eV_against_the_top_on_the_structures_mesh": -0.87, "parting_C2–H4_Å": 1.1, "forming_H4–O20_Å": 2.35, "bonded": "Rh to 3 Rh; C to 1 Rh (×3); O to 3 Rh"}, "top": {"eV_against_the_top_on_the_structures_mesh": 0.0, "parting_C2–H4_Å": 1.48, "forming_H4–O20_Å": 1.14, "bonded": "Rh to 3 Rh; O to 1 Rh; C to 1 Rh (×3); O to 3 Rh"}, "after": {"eV_against_the_top_on_the_structures_mesh": -0.07, "parting_C2–H4_Å": 1.94, "forming_H4–O20_Å": 1.0, "bonded": "Rh to 3 Rh; O to 1 Rh; C to 1 Rh (×3); O to 3 Rh"}}, "at_the_top": {"bonds_to_the_slab_Å": {"Rh1–Rh(s)": [2.52, 2.65, 2.87], "O7–Rh(s)": [2.21], "C8–Rh(s)": [2.21], "C16–Rh(s)": [1.94], "C18–Rh(s)": [1.99], "O20–Rh(s)": [2.08, 2.09, 2.14]}, "own_bonds_Å": {"C2–C6": 1.4, "Rh1–O7": 2.18, "C6–O7": 1.33, "C6–C8": 1.48, "C8–C10": 1.46, "C10–C11": 1.51, "Rh1–O15": 2.1, "C10–O15": 1.27, "Rh1–C16": 2.03, "C16–O17": 1.18, "Rh1–C18": 2.02, "C18–O19": 1.18, "H4–O20": 1.14}, "bader_charge_e": -1.06, "bader_charges_e": {"Rh1": 0.62, "C2": -0.15, "C6": 0.63, "O7": -1.07, "C8": -0.11, "C10": 0.8, "C11": 0.01, "O15": -1.09, "C16": 0.84, "O17": -1.08, "C18": 0.83, "O19": -1.07, "O20": -0.93}, "work_function_eV": {"clean": 5.42, "with_it": 5.1}, "d_band_centre_of_the_bonded_atoms_when_clean_eV": -1.77, "largest_move_of_a_slab_atom_Å": 0.26, "wavenumbers_cm-1": "882i 50 60 74 86 92 99 137 150 168 186 204 213 215 232 244 265 284 299 363 375 380 390 410 422 453 455 485 534 556 563 623 645 689 828 898 909 935 977 989 995 1123 1145 1191 1266 1301 1334 1381 1393 1415 1460 1513 1796 1817 2927 2995 3010 3027 3032 3125", "structure_Å": "Rh1 0.00 0.00 2.16; C2 -3.31 2.44 3.44; H3 -3.81 1.58 3.90; H4 -4.32 2.55 2.36; H5 -3.37 3.39 3.96; C6 -2.15 2.16 2.70; O7 -1.98 0.92 2.25; C8 -1.14 3.18 2.37; H9 -1.46 4.19 2.67; C10 0.23 2.92 2.83; C11 1.07 4.08 3.28; H12 0.97 4.15 4.38; H13 2.12 3.91 3.05; H14 0.73 5.03 2.84; O15 0.73 1.77 3.02; C16 -1.06 -1.73 2.03; O17 -1.43 -2.39 2.93; C18 1.79 -0.94 2.21; O19 2.51 -1.17 3.12; O20 -4.95 2.58 1.42; Rh(s) -0.99 -1.38 0.12; Rh(s) 1.73 -1.26 0.25; Rh(s) 0.41 1.08 -0.08; Rh(s) -2.30 1.02 0.06; Rh(s) -0.96 3.38 0.18; Rh(s) -5.01 1.02 0.05; Rh(s) -6.39 3.40 0.05; Rh(s) -3.66 3.40 0.00"}}, "notes": ["Whatever has over nine atoms other than H is in a wider cell than the rest. Each energy is taken against its own cell's clean slab."], "run_times": ["a search for a fragment's poses with the learned potential PET-MAD (119 atoms): 940 s on 16 vCPUs (AMD EPYC).", "a search for a step's saddles with the learned potential PET-MAD (120 atoms): 1,011 s on 16 vCPUs (AMD EPYC).", "rev-vdW-DF2 search for a saddle and its ends in our DFT code, with the learned potential PET-MAD choosing the steps (120 atoms): 2,100 s on 16 vCPUs (AMD EPYC).", "rev-vdW-DF2 relaxation of a slab in our DFT code (100 atoms): 59 s on 16 vCPUs (AMD EPYC).", "rev-vdW-DF2 single point on a slab in our DFT code, with a search for lower electronic states, 3 runs (100 to 120 atoms): 37 to 1,291 s each on 16 vCPUs (AMD EPYC).", "r²SCAN+rVV10 single point on a slab in our DFT code, with a search for lower electronic states, 2 runs (100 to 120 atoms): 352 to 519 s each on 16 vCPUs (AMD EPYC).", "optB88-vdW single point on a slab in our DFT code, with a search for lower electronic states, 2 runs (100 to 120 atoms): 75 to 201 s each on 16 vCPUs (AMD EPYC).", "RPBE single point on a slab in our DFT code, with a search for lower electronic states, 2 runs (100 to 120 atoms): 57 to 132 s each on 16 vCPUs (AMD EPYC).", "searches for saddles and their ends with a learned potential, and not DFT (120 atoms): 28 s on one shared H100.", "rev-vdW-DF2 force constants of an adsorbate by finite differences in our DFT code, 4 runs (120 atoms): 1,371 to 1,676 s each on 16 vCPUs (AMD EPYC)."]}